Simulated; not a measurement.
{"formula": "RbLi2Br2Cl", "space_group": "Cmcm", "property": "effective masses", "method": {"name": "r²SCAN+rVV10 without spin–orbit coupling or phonons, as the bare bands' conductivity masses, averaged over each edge's carriers at 300 K", "program": "The DFT code and BoltzTraP2 26.3.1", "known_error": "In our tests against HSE06 with spin–orbit coupling, r²SCAN's mean masses were 8% off for the electrons of 12 semiconductors and 13% off for the holes of nine, which were mostly too light."}, "notes": ["A carrier's mass is the harmonic mean over directions.", "The distance to the next band is the least at one k-point, among the states within 0.1 eV of the edge.", "Coordinates of k are in the reciprocal axes of the conventional cell.", "The remaining notes are on the crystal's structure and ground state.", "The gap of a halide in r²SCAN+rVV10 is typically 25 to 35% too narrow, by our tests."], "values": {"electron_mass_mₑ": 0.41, "electron_masses_by_direction_mₑ": {"along a": 0.4, "along b": 0.4, "along c": 0.41}, "electron_density_of_states_mass_mₑ": 0.4, "effective_density_of_conduction_states_at_300_K_per_cm3": 6.3e+18, "conduction_bottom_at": "Γ", "distance_to_the_next_conduction_band_eV": 0.77, "hole_mass_mₑ": 2.7, "hole_masses_by_direction_mₑ": {"along c": 1.9, "along b": 2.2, "along a": 7.7}, "hole_density_of_states_mass_mₑ": 7.3, "effective_density_of_valence_states_at_300_K_per_cm3": 4.9e+20, "valence_top_at": "zone-boundary point k = (0, 1, 0)", "distance_to_the_next_valence_band_eV": 0.0}, "structure": {"cell": {"a": 9.681, "b": 11.465, "c": 5.817}, "sites": [["Rb", "4c", 0, 0.1758, 0.25], ["Li", "8e", 0.3452, 0, 0], ["Br", "8g", 0.2075, 0.8756, 0.25], ["Cl", "4c", 0, 0.5969, 0.25]], "relaxed_in": "r²SCAN+rVV10", "starting_structure": "a calculated one from the Alexandria database"}, "ground_state": {"method": "r²SCAN+rVV10", "program": "dft", "energy_above_hull_meV_per_atom": 40, "magnetic_order": "none"}, "run_times": {"this_property": ["r²SCAN+rVV10 single point with band energies, 6 runs (12 atoms, 32 k-points): from 3 s (bands at 39 k-points) to 6 s (bands at 320 k-points) on 16 vCPUs (AMD EPYC), summing to 27 s.", "BoltzTraP2, band interpolation and Boltzmann transport (12 atoms, 7 bands, 632 irreducible k-points): 15 s on 4 vCPUs (Intel Xeon).", "Together these used 8.2 vCPU-minutes."]}}